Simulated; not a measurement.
{"formula": "TaVO4", "space_group": "C2/m", "property": "quasiparticle band gap", "method": {"name": "G₀W₀ from r²SCAN, without phonons or spin–orbit coupling, but for the values that name the coupling", "program": "VASP 6.6.1", "known_error": "In our tests on 16 magnetic insulators of 3d metals, G₀W₀ from r²SCAN missed the measured gap, mostly an optical one, by 0.35 eV on average and by 1.1 at worst, and was usually too narrow."}, "notes": ["The d orbitals of V are filled as in the ground state, but neither r²SCAN nor G₀W₀ has a U.", "Whether the gap is direct is judged in the zone of the magnetic cell, which is twice as large as the crystal's primitive cell and folds its bands.", "VASP gives the quasiparticle levels, in the ground state's magnetic order, and our own scripts extrapolate them in k-points and basis and interpolate them between k-points.", "The remaining notes are on the crystal's structure and ground state.", "r²SCAN+U can choose the wrong magnetic order, or give one to a crystal that really has none."], "caution": "Some of these results are doubtful; see the notes after them.", "values": {"band_gap_eV": 2.21, "gap_type": "indirect, but nearly direct", "least_direct_gap_eV": 2.26, "numerical_error_eV": 0.2, "band_gap_with_spin_orbit_eV": 2.2, "band_gap_in_r²SCAN_eV": 0.97, "quasiparticle_weight_at_valence_top": 0.68, "quasiparticle_weight_at_conduction_bottom": 0.68}, "structure": {"cell": {"a": 12.602, "b": 3.835, "c": 6.67, "beta": 107.69}, "sites": [["Ta", "4i", 0.1034, 0, 0.224], ["V", "4i", 0.1994, 0, 0.8089], ["O", "4i", 0.0541, 0, 0.8663], ["O", "4i", 0.1397, 0, 0.5094], ["O", "4i", 0.255, 0, 0.1427], ["O", "4i", 0.3657, 0, 0.7973]], "relaxed_in": "r²SCAN+U (U = 1 eV on V)", "starting_structure": "a calculated one from the Alexandria database"}, "ground_state": {"method": "r²SCAN+U", "program": "our DFT code", "energy_above_hull_meV_per_atom": 19, "band_gap_eV": 1.62, "band_gap_with_spin_orbit_eV": 1.62, "magnetic_order": "antiferromagnetic", "kind_of_order_is_decided_in_this_method": false}, "notes_on_the_results": {"notes": ["Other k-points, in another valley or along a flat band, lie so near an edge in energy that whether the gap is direct is too close to tell.", "By their charge within the atoms' spheres, the states at the top are 73% V d and 12% O p, and those at the bottom 73% V d. In these runs r²SCAN's own gap is 0.97 eV. The electrons' permittivity ε∞, in the RPA on r²SCAN's orbitals, is 4.9 on the finest mesh. The quasiparticles' weights Z are 0.68 at the top and 0.68 at the bottom.", "Convergence: meshes of 2 and 8 k-points, with the screening and the empty bands cut off at 100 eV, put the two edge states 2.31 eV apart. Extrapolating the mesh changes that by −0.01 eV, and extrapolating the basis by −0.09 eV. These steps are numerical, and only their sum is G₀W₀'s gap. The basis's effect was found on a coarse mesh, in the chemical cell with parallel spins, with cutoffs of up to 360 eV, and carried to these states by a fit on their orbitals. The gap's numerical error is about ±0.20 eV, mostly from the basis.", "With spin–orbit coupling and the spins along c, the gap is 2.20 eV. The shifts are those of like states in PBEsol+U, at the edges' k-points and others near them in energy. They are found in a fixed potential, so any reordering of the d orbitals is left out. Self-consistent r²SCAN+U was tried first, but didn't finish, or didn't reach this state or find its like levels.", "The remaining notes are on the crystal's structure and ground state.", "The crystal lies 19 meV per atom above another structure of this formula, one from the Materials Project in space group I4_1md."]}, "run_times": {"this_property": ["VASP, G₀W₀@r²SCAN quasiparticle energies with ground states in r²SCAN+U and r²SCAN, 2 runs (100 eV screening cutoff, spin-polarised): 84 s (12 atoms, 3 k-points, 400 bands) and 6.0 min (24 atoms, 2 k-points, 800 bands) on 16 vCPUs.", "VASP, G₀W₀@r²SCAN quasiparticle energies with ground states in r²SCAN+U and r²SCAN, 3 runs (spin-polarised): from 13 min (12 atoms, 3 k-points, 1,504 bands, 260 eV screening cutoff) to 42 min (12 atoms, 3 k-points, 2,432 bands, 360 eV screening cutoff) on 32 vCPUs, summing to 88 min.", "VASP, r²SCAN+U band energies with and without spin–orbit coupling, including ground states in r²SCAN+U and r²SCAN, with its SCF unconverged (24 atoms, 1 k-point, spin-polarised): 36 min on 16 vCPUs (AMD EPYC).", "VASP, PBEsol+U band energies with and without spin–orbit coupling, including ground states in r²SCAN+U, r²SCAN and PBEsol+U (24 atoms, 1 k-point, spin-polarised): 4.6 min on 16 vCPUs (AMD EPYC).", "Together these used 60 vCPU-hours."]}}